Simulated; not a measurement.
{"formula": "Ni3Rh3Ir2", "space_group": "C2/m", "property": "orbital make-up of the electronic states", "method": {"name": "r²SCAN, with Löwdin's projections of the states", "program": "our DFT code", "known_error": "In our tests on 61 crystals, our DFT code and VASP agreed within 0.05 eV on a centre and 1 point on a share nine times in ten, but another choice of orbitals often changes a share by 10 to 60% of itself, and typically moves a centre by 0.1 eV, or by 0.3 for an early metal's d and 0.7 for a metal's p."}, "notes": ["Our DFT code projects the states on free atoms' orbitals, made orthogonal by Löwdin's method, and our own script averages over energy, so counts and shares are approximate.", "A shell's centre is the mean energy of the middle 80% of its filled states, over all its element's atoms, and its marks are the means around their 10% and 90% points. Its count includes its share of the bonds, so a formally empty shell has one too.", "Energies are from the Fermi level, and states are counted down to −12 eV. A shell may have gaps between its marks, so its centre is a mean and needn't be a level. Weight in a distant band can pull a mark far out, and the centre too.", "Densities of states are of both spins, and are converged to about 5%, except beside narrow peaks and in dips. Those at the Fermi level are averaged over about 0.1 eV, so beside a steep edge they take in its tail.", "The rest of the states lies in shells that aren't named, such as most elements' outer s, or in no orbital, as between the atoms. Most metals' empty p shells aren't projected on, so their neighbours' counts and shares take in part of that weight.", "These states are calculated without spin–orbit coupling, which would split Ir 5d.", "The remaining notes are on the crystal's structure and ground state.", "r²SCAN can give a metal moments that are too large, or that the real one lacks, and can choose the wrong order."], "values": {"filled_shells": {"Ni 3d": {"electrons_per_atom": 8.7, "centre_eV": -2.12, "lower_mark_eV": -4.3, "upper_mark_eV": -0.6}, "Rh 4d": {"electrons_per_atom": 8.2, "centre_eV": -3.26, "lower_mark_eV": -5.8, "upper_mark_eV": -0.7}, "Ir 5d": {"electrons_per_atom": 7.9, "centre_eV": -3.75, "lower_mark_eV": -6.2, "upper_mark_eV": -0.8}}, "states_at_the_fermi_level_per_eV_per_atom": 1.21, "mean_states_per_eV_per_atom_in_ranges_from_the_fermi_level": {"−1.5 to 0 eV": 1.47, "−0.3 to 0 eV": 1.21, "0 to 0.3 eV": 1.24, "0 to 1.5 eV": 0.9}, "shares_at_the_fermi_level_percent": {"Ni 3d": 36, "Rh 4d": 34, "Ir 5d": 25, "the rest": 5}, "states_at_the_fermi_level_per_eV_per_atom_of_its_element": {"Ni 3d": 1.15, "Rh 4d": 1.1, "Ir 5d": 1.23}}, "structure": {"cell": {"a": 5.245, "b": 10.442, "c": 4.558, "beta": 124.64}, "sites": [["Ni", "2a", 0, 0, 0], ["Ni", "4h", 0, 0.3787, 0.5], ["Rh", "2b", 0, 0.5, 0], ["Rh", "4h", 0, 0.1268, 0.5], ["Ir", "4g", 0, 0.2462, 0]], "relaxed_in": "r²SCAN", "starting_structure": "a calculated one from the Alexandria database"}, "ground_state": {"method": "r²SCAN", "program": "our DFT code", "energy_above_hull_meV_per_atom": 51, "magnetic_order": "ferromagnetic"}, "notes_on_the_results": {"notes": ["Within 1.5 eV of the Fermi level the density of states, per eV and atom and averaged over about 0.1 eV, is highest (1.79) at the lower end of that range. Within 1.5 eV of the Fermi level it is lowest (0.29) at the upper end of that range."]}, "run_times": {"this_property": ["Our DFT code, r²SCAN single point with density of states (8 atoms, 9×9×9 k-mesh, 17×17×17 k-mesh for the density of states, spin-polarised): 2.1 min on 16 vCPUs (AMD EPYC)."]}}